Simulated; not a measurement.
{"formula": "Mg14NiAlO16", "space_group": "P4/mmm", "property": "band gap", "method": {"name": "HSE06, without phonons or spin–orbit coupling", "program": "dft", "known_error": "In our tests on 44 magnetic insulators of 3d metals, HSE06 missed the measured gap, mostly an edge of absorption, by 0.7 eV on average, and was usually too wide."}, "notes": ["The remaining notes are on the crystal's structure and ground state.", "r²SCAN+U can choose the wrong magnetic order, or give one to a crystal that really has none."], "caution": "The crystal's structure or ground state is in some doubt; see the notes after the results.", "values": {"band_gap_eV": 1.8, "gap_type": null, "least_direct_gap_eV": null, "sizes_of_the_largest_moments_within_atomic_spheres_μB": {"Ni": 0.91}}, "structure": {"cell": {"a": 8.443, "c": 4.168}, "sites": [["Mg", "2e", 0, 0.5, 0.5], ["Mg", "4k", 0.2445, 0.2445, 0.5], ["Mg", "4l", 0.2455, 0, 0], ["Mg", "4n", 0.2479, 0.5, 0], ["Ni", "1b", 0, 0, 0.5], ["Al", "1d", 0.5, 0.5, 0.5], ["O", "1a", 0, 0, 0], ["O", "1c", 0.5, 0.5, 0], ["O", "2f", 0, 0.5, 0], ["O", "4j", 0.2509, 0.2509, 0], ["O", "4m", 0.269, 0, 0.5], ["O", "4o", 0.2716, 0.5, 0.5]], "relaxed_in": "r²SCAN+U (U = 2.4 eV on Ni)", "starting_structure": "a calculated one from the Materials Project"}, "ground_state": {"method": "r²SCAN+U", "program": "dft", "energy_above_hull_meV_per_atom": 90, "band_gap_eV": 0.96, "magnetic_order": "antiferromagnetic"}, "notes_on_the_results": {"notes": ["Whether the gap is direct is left open, since the calculated cell, of 64 atoms, is nearly 32 copies of a smaller one, whose bands it folds together.", "The remaining notes are on the crystal's structure and ground state.", "The lowest calculated mixture of competing phases rests on the fitted energy of Ni, with which that metal's compounds are usually off by 0.1 eV for each of its atoms, and seldom by over 0.3. Alloys and other metal-rich compounds of Ni are left out in r²SCAN+U, and one of them might lower the mixture."]}, "run_times": {"this_property": ["HSE06 single point with band energies (64 atoms, 6 k-points, bands at 4 k-points, spin-polarised): 79 s on 32 vCPUs (Intel Xeon)."]}}